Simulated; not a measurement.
{"formula": "Na2Be4(B2O5)(BO3)2", "space_group": "P1", "property": "an insulator's band gap by Slater's half-occupation idea, a semilocal stand-in for GW", "method": {"name": "the DFT-1/2 method, starting from the crystal as relaxed in r²SCAN", "program": "VASP 6.6.1; Quantum ESPRESSO 7.5 for the free atoms' tabulated potentials", "run_in": "PBEsol-1/2", "in_general": "Ferreira, Marques and Teles's method (2008) adds to PBEsol the change in an atom's potential on losing half an electron, cut off to give the widest gap. It is self-consistent, without spin–orbit coupling. Against Tran and Blaha's measured gaps (2017), ours average 0.3 eV too wide for 32 semiconductors (at worst 1.0), and too narrow for five wide-gap oxides (0.5), seven wide-gap halides (1.0), and copper(I) oxide and halides (0.9). Quantum ESPRESSO's atomic code gives that change in the potential, and VASP the levels. Our own scripts trim the change, add it to the PAW data, choose the shells and radii, and find the band edges.", "caveats": ["Its base functional and its rule for d shells were kept here partly because the alternatives overshot measured gaps further, and this crystal may have been among those compared."]}, "structure": {"cell": {"a": 8.833, "b": 12.73, "c": 15.227, "alpha": 90, "beta": 89.98, "gamma": 69.61}, "sites": [["Na", "1a", 0, 0, 0], ["Na", "1a", 0.0038, 0.5012, 0.6624], ["Na", "1a", 0.0246, 0.4315, 0.2057], ["Na", "1a", 0.0282, 0.9516, 0.5334], ["Na", "1a", 0.1128, 0.5442, 0.9013], ["Na", "1a", 0.1223, 0.9852, 0.7621], ["Na", "1a", 0.1273, 0.4668, 0.4373], ["Na", "1a", 0.1839, 0.9072, 0.2991], ["Na", "1a", 0.475, 0.0304, 0.7975], ["Na", "1a", 0.5234, 0.485, 0.9381], ["Na", "1a", 0.5262, 0.9624, 0.2608], ["Na", "1a", 0.5279, 0.4134, 0.4033], ["Na", "1a", 0.623, 0.0028, 0.0396], ["Na", "1a", 0.6254, 0.513, 0.7014], ["Na", "1a", 0.6471, 0.96, 0.5085], ["Na", "1a", 0.6575, 0.4373, 0.1597], ["Be", "1a", 0.0341, 0.7934, 0.8874], ["Be", "1a", 0.0352, 0.264, 0.0613], ["Be", "1a", 0.0439, 0.2723, 0.5518], ["Be", "1a", 0.0623, 0.7396, 0.3931], ["Be", "1a", 0.0979, 0.1872, 0.8896], ["Be", "1a", 0.1036, 0.6871, 0.0554], ["Be", "1a", 0.1071, 0.1499, 0.3971], ["Be", "1a", 0.1124, 0.6582, 0.5622], ["Be", "1a", 0.2892, 0.2979, 0.8066], ["Be", "1a", 0.3009, 0.7772, 0.6369], ["Be", "1a", 0.3088, 0.2537, 0.3092], ["Be", "1a", 0.3149, 0.7701, 0.1462], ["Be", "1a", 0.3312, 0.1813, 0.6459], ["Be", "1a", 0.3337, 0.7, 0.809], ["Be", "1a", 0.3338, 0.1772, 0.1374], ["Be", "1a", 0.3586, 0.6506, 0.3028], ["Be", "1a", 0.5326, 0.2803, 0.0627], ["Be", "1a", 0.5395, 0.7896, 0.8976], ["Be", "1a", 0.5453, 0.253, 0.5557], ["Be", "1a", 0.5504, 0.7547, 0.39], ["Be", "1a", 0.5905, 0.1911, 0.8955], ["Be", "1a", 0.6067, 0.6686, 0.0521], ["Be", "1a", 0.6109, 0.6771, 0.5612], ["Be", "1a", 0.6182, 0.1462, 0.388], ["Be", "1a", 0.7911, 0.2928, 0.8114], ["Be", "1a", 0.8071, 0.7627, 0.1475], ["Be", "1a", 0.8076, 0.7856, 0.6382], ["Be", "1a", 0.8154, 0.2526, 0.3065], ["Be", "1a", 0.8282, 0.6971, 0.8055], ["Be", "1a", 0.8342, 0.1656, 0.1389], ["Be", "1a", 0.8356, 0.189, 0.6475], ["Be", "1a", 0.8544, 0.6542, 0.3127], ["B", "1a", 0.0611, 0.2392, 0.7244], ["B", "1a", 0.072, 0.725, 0.7249], ["B", "1a", 0.0782, 0.1944, 0.2259], ["B", "1a", 0.0829, 0.708, 0.2247], ["B", "1a", 0.3025, 0.2464, 0.9748], ["B", "1a", 0.3053, 0.4828, 0.0923], ["B", "1a", 0.3118, 0.7465, 0.9765], ["B", "1a", 0.3158, 0.9854, 0.9392], ["B", "1a", 0.3174, 0.4588, 0.2605], ["B", "1a", 0.3219, 0.9711, 0.1088], ["B", "1a", 0.3299, 0.9783, 0.6079], ["B", "1a", 0.3308, 0.2029, 0.4747], ["B", "1a", 0.3339, 0.7057, 0.4753], ["B", "1a", 0.3405, 0.9572, 0.4389], ["B", "1a", 0.3455, 0.4883, 0.7642], ["B", "1a", 0.3493, 0.4576, 0.5933], ["B", "1a", 0.5644, 0.7467, 0.7248], ["B", "1a", 0.5659, 0.2298, 0.7267], ["B", "1a", 0.5738, 0.2062, 0.2244], ["B", "1a", 0.5897, 0.6927, 0.2235], ["B", "1a", 0.8002, -0.0072, 0.8502], ["B", "1a", 0.8081, 0.2376, 0.9759], ["B", "1a", 0.8166, 0.7393, 0.9756], ["B", "1a", 0.8166, 0.4719, 0.5176], ["B", "1a", 0.8185, 0.2191, 0.4749], ["B", "1a", 0.8197, 0.9869, 0.682], ["B", "1a", 0.8203, 0.4553, 0.3519], ["B", "1a", 0.8259, 0.7197, 0.4742], ["B", "1a", 0.8353, 0.9627, 0.1821], ["B", "1a", 0.8403, 0.4889, 0.8478], ["B", "1a", 0.8436, 0.4695, 0.0161], ["B", "1a", 0.8674, 0.9475, 0.3512], ["O", "1a", 0.0045, 0.7116, 0.1469], ["O", "1a", 0.011, 0.177, 0.303], ["O", "1a", 0.0153, 0.6901, 0.302], ["O", "1a", 0.1875, 0.0192, 0.4155], ["O", "1a", 0.2017, 0.5281, 0.5681], ["O", "1a", 0.207, 0.255, 0.7239], ["O", "1a", 0.2096, 0.5592, 0.0358], ["O", "1a", 0.213, 0.7469, 0.7237], ["O", "1a", 0.2126, 0.0584, 0.8824], ["O", "1a", 0.2166, 0.2213, 0.225], ["O", "1a", 0.2191, 0.2618, 0.8975], ["O", "1a", 0.228, 0.2389, 0.0522], ["O", "1a", 0.2293, 0.7243, 0.2273], ["O", "1a", 0.23, 0.7574, 0.898], ["O", "1a", 0.2309, 0.7557, 0.0544], ["O", "1a", 0.2435, 0.7237, 0.5511], ["O", "1a", 0.244, 0.2238, 0.5513], ["O", "1a", 0.2465, 0.4749, 0.1771], ["O", "1a", 0.248, 0.2093, 0.3972], ["O", "1a", 0.2501, 0.9089, 0.6314], ["O", "1a", 0.2616, 0.4275, 0.7994], ["O", "1a", 0.2597, 0.9751, 0.0235], ["O", "1a", 0.2617, 0.6945, 0.3977], ["O", "1a", 0.2875, 0.3836, 0.3155], ["O", "1a", 0.307, 0.8949, 0.1667], ["O", "1a", 0.3531, 0.0534, 0.6643], ["O", "1a", 0.3835, 0.5667, 0.8118], ["O", "1a", 0.3952, 0.0453, 0.1312], ["O", "1a", 0.3954, 0.9694, 0.5231], ["O", "1a", 0.405, 0.4671, 0.6783], ["O", "1a", 0.408, 0.5202, 0.2862], ["O", "1a", 0.4456, 0.8858, 0.3818], ["O", "1a", 0.446, 0.3808, 0.5376], ["O", "1a", 0.4556, 0.412, 0.0695], ["O", "1a", 0.4638, 0.2333, 0.9766], ["O", "1a", 0.4673, 0.9207, 0.9149], ["O", "1a", 0.4752, 0.7231, 0.9738], ["O", "1a", 0.4836, 0.7498, 0.8022], ["O", "1a", 0.4881, 0.2237, 0.8043], ["O", "1a", 0.4902, 0.7023, 0.4764], ["O", "1a", 0.4906, 0.2167, 0.1474], ["O", "1a", 0.4958, 0.1791, 0.4753], ["O", "1a", 0.4993, 0.21, 0.6498], ["O", "1a", 0.5, 0.7202, 0.6492], ["O", "1a", 0.5066, 0.1834, 0.2998], ["O", "1a", 0.511, 0.6908, 0.1463], ["O", "1a", 0.5145, 0.6911, 0.302], ["O", "1a", 0.6921, 0.5385, 0.0362], ["O", "1a", 0.6962, 0.0611, 0.9089], ["O", "1a", 0.7063, 0.2532, 0.7264], ["O", "1a", 0.7098, 0.763, 0.7237], ["O", "1a", 0.7215, 0.2191, 0.2247], ["O", "1a", 0.719, 0.2582, 0.9005], ["O", "1a", 0.7242, 0.0171, 0.3835], ["O", "1a", 0.7269, 0.5504, 0.5747], ["O", "1a", 0.7318, 0.2397, 0.0546], ["O", "1a", 0.7349, 0.7502, 0.5494], ["O", "1a", 0.7359, 0.2242, 0.3968], ["O", "1a", 0.7365, 0.7452, 0.8977], ["O", "1a", 0.74, 0.222, 0.5525], ["O", "1a", 0.7407, 0.734, 0.0529], ["O", "1a", 0.743, 0.6965, 0.2239], ["O", "1a", 0.7449, -0.005, 0.7641], ["O", "1a", 0.7471, 0.7245, 0.3962], ["O", "1a", 0.7488, 0.8952, 0.164], ["O", "1a", 0.7517, 0.4604, 0.4355], ["O", "1a", 0.7586, 0.423, 0.8192], ["O", "1a", 0.7984, 0.3814, 0.2931], ["O", "1a", 0.8108, 0.9083, 0.6243], ["O", "1a", 0.8478, 0.039, 0.1225], ["O", "1a", 0.8659, 0.5661, 0.7936], ["O", "1a", 0.8998, 0.0571, 0.6614], ["O", "1a", 0.9064, 0.4774, 0.9326], ["O", "1a", 0.9051, 0.523, 0.3309], ["O", "1a", 0.9106, 0.9553, 0.2635], ["O", "1a", 0.9318, 0.3926, 0.075], ["O", "1a", 0.9519, 0.9243, 0.8726], ["O", "1a", 0.9696, 0.404, 0.5377], ["O", "1a", 0.9725, 0.7395, 0.9744], ["O", "1a", 0.9726, 0.2123, 0.9746], ["O", "1a", 0.9776, 0.2083, 0.4747], ["O", "1a", 0.9795, 0.8718, 0.4022], ["O", "1a", 0.9842, 0.2376, 0.6468], ["O", "1a", 0.9893, 0.2248, 0.8015], ["O", "1a", 0.9919, 0.685, 0.4757], ["O", "1a", 0.9972, 0.724, 0.8036], ["O", "1a", 1.0019, 0.7033, 0.6499], ["O", "1a", 1.003, 0.1926, 0.1473]], "relaxed_in": "r²SCAN", "starting_structure": "a measured one from the Crystallography Open Database"}, "values": {"band_gap_in_PBEsol-1/2_in_eV": 8.14, "excess_of_the_least_direct_gap_over_the_band_gap_in_PBEsol-1/2_in_eV": 0}, "notes_on_the_results": {"notes": ["Band gap in PBEsol-1/2, by VASP, on the structure that r²SCAN gave: 8.14 eV, direct, at Γ.", "In plain PBEsol, the valence top's projection on the atoms' orbitals is 97% O p. Half an electron was taken from O 2p.", "The radius was scanned on a coarser k-mesh, where plain PBEsol gives a gap of 4.98 eV. With O 2p's potential cut off at 1.24, 1.45 and 1.70 Å, the gap is 7.76, 8.14 and 7.63 eV, so 1.43 Å was taken, at the peak of a curve through those.", "With the correction, the projection is 97% O p at the valence top, and 46% O s and 22% Na s at the conduction bottom. Only 30% of the bottom projects on the atoms' orbitals, so much of it lies outside their spheres, which those shares don't show.", "Band gap in r²SCAN itself, by our DFT code in the ground state: 5.65 eV, direct, at Γ."]}, "run_times": {"this_calculation": ["VASP, PBEsol-1/2 ground state and band-edge search, with the coarser runs that choose the correction (168 atoms, 8 k-points): 4.2 h on 60 vCPUs (AMD EPYC)."]}}